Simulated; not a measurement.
{"formula": "Pu2Ir3Al", "space_group": "R-3m", "property": "Bader charges", "method": {"name": "r²SCAN, with Bader's analysis of the density", "program": "our DFT code", "known_error": "In our tests on over 100 crystals, our DFT code's and VASP's mean charges of an element differed by 0.01 e in the median, and by about 0.3 e at most, in perchlorates, where our DFT code's match a calculation with all the electrons."}, "notes": ["Sites are numbered by element in the order of the structure's list, and are given only where an element's atoms differ by 0.05 e or more.", "A range is over the atoms of one site, which the magnetic order or its distortion makes unlike.", "A Bader charge is not an oxidation state: in a salt it's usually smaller, and in an alloy it also counts how the atoms share the space.", "Our own script averages the atoms' charges, and gives any maximum of the density on a bond between two like atoms of a non-metal or metalloid to those atoms.", "Electrons between the atoms, as in an electride, count as an atom's unless the density has a maximum there.", "The values leave out spin–orbit coupling.", "The remaining notes are on the crystal's structure and ground state.", "A partly filled 5f shell has several states in r²SCAN, and a calculation can end in one that is up to 0.1 eV per atom above the lowest, with another gap and another ranking of the magnetic orders. In our tests, r²SCAN's volumes for metals with moments on plutonium ran from 6% too small to 10% too large.", "The ground state's moments on plutonium are the spins alone, without the orbital moments that spin–orbit coupling brings. The real moments on plutonium, and their order, may be quite different, and in many such metals they vanish.", "DFT can miss strong correlation in the 5f bands of plutonium, so the real states at the Fermi level may be quite different.", "r²SCAN can give a metal moments that are too large, or that the real one lacks, and can choose the wrong order."], "caution": "The crystal's structure or ground state is in some doubt; see the notes after the results.", "values": {"mean_charges_e": {"Pu": 1.28, "Ir": -1.52, "Al": 2.0}, "charges_of_unlike_sites_e": {"Ir": {"from": -1.56, "to": -1.5}}, "mean_basin_volumes_Å3": {"Pu": 18.2, "Ir": 21.6, "Al": 5.6}}, "structure": {"cell": {"a": 5.623, "c": 11.708}, "sites": [["Pu", "6c", 0, 0, 0.3786], ["Ir", "9d", 0.5, 0, 0.5], ["Al", "3a", 0, 0, 0]], "relaxed_in": "r²SCAN", "starting_structure": "a guess, made by putting other elements into another crystal's structure, and relaxing or resizing it with learned potentials"}, "ground_state": {"method": "r²SCAN", "program": "our DFT code", "energy_above_hull_meV_per_atom": 0, "magnetic_order": "antiferromagnetic"}, "notes_on_the_results": {"notes": ["The remaining notes are on the crystal's structure and ground state.", "In its magnetic order, a distortion strains the crystal by up to 1.0% and shifts atoms by up to 0.03 Å, which is averaged out in the structure that is given."]}, "run_times": {"this_property": ["Our DFT code, r²SCAN single point with Bader charges (12 atoms, 500 k-points, spin-polarised): 2.2 min on 16 vCPUs (Intel Xeon)."]}}